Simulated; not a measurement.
{"formula": "Ta2Nb3C4", "space_group": "C2/m", "property": "plasma frequency and Fermi velocity", "method": {"name": "r²SCAN", "program": "The DFT code and BoltzTraP2 26.3.1", "known_error": "In our tests on 28 metals, its plasma frequencies missed the measured ones by 13% in the median and were mostly too high, most of all in the magnets Fe and FeSn, at 1.7 and 2.6 times the measured."}, "notes": ["BoltzTraP2 interpolated the bands from 1320 irreducible k-points. The sums over the Fermi surface are at 300 K, without spin–orbit coupling. The plasma frequency is Drude's, unscreened. All electrons are taken to have one mean free path λ, which isn't calculated. Correlations that make electrons heavier are left out."], "structure": {"cell": {"a": 10.423, "b": 3.164, "c": 7.719, "beta": 120}, "sites": [["Ta", "4i", 0.3959, 0, 0.6084], ["Nb", "2a", 0, 0, 0], ["Nb", "4i", 0.2053, 0, 0.8045], ["C", "4i", 0.1994, 0, 0.3062], ["C", "4i", 0.3987, 0, 0.0999]], "relaxed_in": "r²SCAN", "starting_structure": "a calculated one from the Alexandria database"}, "values": {"plasma_frequency_eV": 3.87, "rms_fermi_velocity_1e5_m_per_s": 5.1, "resistivity_times_mean_free_path_1e-16_ohm_m2": 17.5, "lowest_plasma_frequency_eV": 3.35, "highest_plasma_frequency_eV": 4.39, "resistivity_times_mean_free_path_along_best_axis_1e-16_ohm_m2": 14.1, "resistivity_times_mean_free_path_along_worst_axis_1e-16_ohm_m2": 23.0}, "ground_state": {"method": "r²SCAN", "program": "dft", "energy_above_hull_meV_per_atom": 33, "magnetic_order": "none"}, "notes_on_the_results": {"notes": ["The plasma frequency is 4.39 eV along b, 3.79 at 13° from the normal to the bc plane and 3.35 at 13° from c, with a root mean square of 3.87. On their own k-mesh, these sums have 0.27 states per eV and atom at the Fermi level.", "The resistivity times λ is 14.1 × 10⁻¹⁶ Ω m² along b, 17.6 at 20° from the normal to the bc plane and 23.0 at 20° from c, with a harmonic mean of 17.5."]}, "run_times": {"this_property": ["r²SCAN single point with band energies, 5 runs (9 atoms, 432 k-points): from 7 s (bands at 198 k-points) to 17 s (bands at 551 k-points) on 16 vCPUs, summing to 65 s.", "BoltzTraP2, band interpolation and Boltzmann transport, 3 runs (9 atoms, 4 bands): from 4 s (198 irreducible k-points) to 7 s (1,320 irreducible k-points) on 4 vCPUs (Intel Xeon), summing to 15 s.", "Together these used 18 vCPU-minutes."]}}